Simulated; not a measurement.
{"formula": "RbMnTe2", "space_group": "I-4m2", "property": "relaxed structure and formation energy", "method": {"name": "r²SCAN+rVV10", "program": "dft"}, "notes": ["A learned potential took the relaxation's first steps, and DFT finished it. No distortion of lower symmetry was looked for, except any that an order of spins or orbitals brings, so the crystal may be unstable against one.", "The values with spin–orbit coupling rest on a further run, with no atom moved and the spins started along c. All the others leave it out.", "The hull is built from a list of measured and predicted phases of these elements, in the same method. Most of those were relaxed by a learned potential and then loosely by DFT, which in a few left the potential's cell as it was.", "In our tests the cohesive energies of 22 transition metals missed by 0.4 eV per atom on average, and a compound carries its elements' errors in proportion.", "The states at the Fermi level are averaged over about 0.1 eV.", "The formation energy is relative to bcc Rb, antiferromagnetic δ-Mn (lower in r²SCAN+rVV10 than its usual form) and trigonal Te.", "A real form can lie above another if it is made at high pressure or temperature. DFT can also misrank two forms, as r²SCAN puts rutile above anatase, and hcp Co above bcc.", "r²SCAN+rVV10 can give a metal moments that are too large, or that the real one lacks, and can choose the wrong order."], "caution": "Some of these results are doubtful; see the notes after them.", "structure": {"cell": {"a": 4.304, "c": 14.893}, "sites": [["Rb", "2a", 0, 0, 0], ["Mn", "2c", 0, 0.5, 0.25], ["Te", "4e", 0, 0, 0.3542]], "relaxed_in": "r²SCAN+rVV10", "before_relaxation": {"source": "a calculated one from the Materials Project", "space_group": "I-4m2", "cell": {"a": 4.394, "c": 14.769}, "sites": [["Rb", "2a", 0, 0, 0], ["Mn", "2c", 0, 0.5, 0.25], ["Te", "4e", 0, 0, 0.35]]}}, "values": {"formation_energy_eV_per_atom": -0.731, "energy_above_hull_meV_per_atom": 138, "cohesive_energy_eV_per_atom": 3.06, "band_gap_eV": 0.0, "states_at_fermi_level_per_eV_per_atom": 0.38, "unenhanced_sommerfeld_coefficient_mJ_per_K2_per_mol_of_atoms": 0.89, "density_g_per_cm3": 4.76, "volume_Å3_per_atom": 34.49, "magnetic_order": "ferromagnetic", "kind_of_order_is_decided_in_this_method": true, "net_moment_μB_per_formula_unit": 4.0, "formation_energy_with_spin_orbit_eV_per_atom": -0.731, "band_gap_with_spin_orbit_eV": 0.0, "states_at_fermi_level_with_spin_orbit_per_eV_per_atom": 0.4, "dimensions_of_bonding": 3, "is_polar": false, "nearest_neighbours_Å": {"Mn–Te": 2.65, "Rb–Te": 3.74}, "neighbours": {"Rb": "8 Te at 3.74 Å [RbTe₈ cube]", "Mn": "4 Te at 2.65 Å [MnTe₄ tetrahedron]", "Te": "2 Mn at 2.65 Å (108° apart) and 4 Rb at 3.74 Å"}, "lowest_mixture_of_other_formulas": [{"formula": "Rb2Mn3Te4", "space_group": "Ibam", "share_of_atoms": 0.75, "formation_energy_eV_per_atom": -0.913, "structure_is_from": "the Materials Project"}, {"formula": "Rb2Te5", "space_group": "C2/m", "share_of_atoms": 0.146, "formation_energy_eV_per_atom": -0.642, "structure_is_from": "the Materials Project"}, {"formula": "Rb2Te3", "space_group": "Pnma", "share_of_atoms": 0.104, "formation_energy_eV_per_atom": -0.872, "structure_is_from": "the Materials Project"}], "energy_above_that_mixture_meV_per_atom": 138}, "notes_on_the_results": {"notes": ["Through its 4 Te, Mn shares corners with 4 Mn (Mn–Te–Mn 108°). That count leaves out Rb.", "Another structure of this formula, one from Alexandria in space group Pnma, lies 82 meV per atom below the crystal. That structure has a formation energy of −0.814 eV per atom and 34.0 Å³ per atom, and is listed with 16 atoms in its primitive cell. On its own mesh of k-points, that structure's gap is 0.6 eV in r²SCAN+rVV10 (a full calculation may find another magnetic order, and a gap that differs by about 1 eV).", "The relaxed crystal is itself among the listed phases, one from the Materials Project, and the Materials Project or the COD lists a sample in its space group.", "The Mn ions lie on a symmetry axis and, by a rough count from the net moment, may have their d level partly filled, and no run started from a Jahn–Teller distortion that alternates from ion to ion. So r²SCAN+rVV10 could have missed a gap that needs such a distortion, or an order of the orbitals or charges."], "on_the_method": {"known_error": "On compounds with a large volume per atom in our tests, it missed measured formation enthalpies by 0.06 eV per atom and volumes by 1.7% on average. Its competing phases and elements may have used any of our builds. Put on one zero, their energies agreed within 0.13 meV per atom in nine of ten, but about one magnetic run in fifty ended in another state."}}, "run_times": {"relaxation_and_ground_state": ["r²SCAN+rVV10 single point, 5 runs (spin-polarised): from 9 s (4 atoms, 64 k-points) to 25 s (4 atoms, 576 k-points, light settings) on 4 vCPUs (AMD EPYC), summing to 95 s.", "r²SCAN+rVV10 single point, 5 runs (spin-polarised): from 10 s (8 atoms, 200 k-points, light settings) to 51 s (16 atoms, 512 k-points) on 16 vCPUs (AMD EPYC), summing to 1.8 min.", "r²SCAN+rVV10 relaxation, 6 runs (spin-polarised): from 15 s (4 atoms, 288 k-points, 7 steps) to 41 s (4 atoms, 1,728 k-points, 6 steps) on 16 vCPUs (AMD EPYC), summing to 2.5 min.", "r²SCAN+rVV10 single point (8 atoms, 32 k-points, spin-polarised): 15 s on 4 vCPUs (AMD EPYC).", "r²SCAN+rVV10 single point (8 atoms, 324 k-points, spin-polarised): 16 s on 16 vCPUs (AMD EPYC).", "r²SCAN+rVV10 relaxation, 2 runs (8 atoms, spin-polarised, 5 steps): 14 s (144 k-points) and 18 s (243 k-points) on 16 vCPUs (AMD EPYC).", "r²SCAN+rVV10 single point with band energies, 3 runs (4 atoms, 2,048 k-points, spin-polarised): from 20 s (bands at 10 k-points) to 34 s (bands at 172 k-points) on 16 vCPUs (AMD EPYC), summing to 76 s.", "r²SCAN+rVV10 single point with density of states (4 atoms, 1,125 k-points, spin-polarised): 17 s on 16 vCPUs (AMD EPYC).", "r²SCAN+rVV10+SOC single point with density of states (4 atoms, 1,125 k-points): 94 s on 16 vCPUs (AMD EPYC).", "Together these used 2.3 vCPU-hours."]}}